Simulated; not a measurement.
{"material": "amorphous Ge₅Te₆₆Se₂₉", "nominal_atomic_percent": {"Ge": 5.0, "Se": 29.0, "Te": 66.0}, "how_its_cells_were_made": "A learned potential (a NEP) cooled 6 melts of about 100 atoms (starting temperature 1200 K) at 0.7 K/ps, under 0.3 GPa, and another, PET-MAD, annealed them. VASP, in r²SCAN+rVV10 without spin, then relaxed each glass's atoms and volume at 0 K. The melts were cooled under a load, which was chosen to bring six trial glasses near their measured densities. So fast a quench leaves more disorder than a real glass has, and the composition may really crystallise or unmix.", "cells": 6, "density": {"method": "The volume that VASP's r²SCAN+rVV10 gave after the learned potential's quench.", "known_error": "It was about 4% under the measured density in 32 chalcogenide glasses and films.", "g_per_cm3": 5.3}, "thermal_conductivity": {"method": "Calculated by the harmonic theory of Allen and Feldman, in r²SCAN+rVV10 without spin, by our plane-wave PAW DFT code. That relaxed each cell's atoms again at its volume, to 0.003 eV/Å, and found its force constants by perturbation theory, at 300 eV and Γ. They were interpolated to 4×4×4 wavevectors, with the long-ranged forces of the Born charges. Those forces are left out in cells 2, 3 and 5, where the filled and empty levels at that k-point, which may be a defect's, lie within 0.5 eV, and the levels there are smeared by 0.05 eV. A mode's diffusivity sums its couplings to the others by the heat flux, and we gave that sum's delta function a Gaussian's standard deviation of 0.27 to 0.28 meV, which is four spacings of the lower half of the modes. The modes have Bose–Einstein statistics, and the structure is frozen at every temperature. Anharmonicity, the long free paths of sound waves, any electrons' heat and a film's interfaces are left out.", "known_error": "It usually reads low, and it failed its check on changes. For about 35 chalcogenide glasses and films at room temperature, it gave a median of about 0.75 of the measured value, and 0.6 to 1.15 for eight in ten. Most bulk selenides read about 0.7, as did Ge₂Sb₂Te₅, the best-measured film, while one laboratory's films and two Te-rich glasses mostly read high. It followed the changes among bulk Ge–Ga–Se glasses, but among like tellurides it did worse than assuming none. Other temperatures are unchecked, and many such glasses soften or crystallise below 600 K.", "numerical_tests": "In tests on about ten chalcogenide cells, another k-point moved the value at 300 K by up to 4%, and the recommended 500 eV by about 1% at most. Leaving out the Born charges' forces lowered it by 2 to 6%. VASP's force constants, with our own sum, gave 7% more in one cell. Twice the atoms moved GeSe₂'s by −1 ± 3%.", "cautions": ["Some of these results are doubtful; see the notes after them."], "at_300_k_w_per_m_k": 0.137, "its_standard_error_over_the_cells": 0.002, "by_cell_at_300_k_w_per_m_k": {"1": 0.132, "2": 0.134, "3": 0.137, "4": 0.14, "5": 0.142, "6": 0.14}, "thermal_diffusivity_at_300_k_mm2_per_s": 0.119, "by_temperature_w_per_m_k": {"100 K": 0.13, "150 K": 0.135, "200 K": 0.136, "250 K": 0.137, "300 K": 0.137, "400 K": 0.138, "500 K": 0.138, "600 K": 0.138}, "notes_on_the_results": {"cautions": ["In cells 3, 5 and 6, some interpolated modes away from Γ are imaginary, and are left out."]}}, "minimum_thermal_conductivity": {"method": "Cahill and Pohl's formula, for comparison, with the speeds of sound from Voigt's averages of VASP's r²SCAN+rVV10 elastic constants. For those a learned potential proposed how the ions follow a strain.", "known_error": "It reads high. For about 35 chalcogenides, the value at 300 K was a median 1.3 times the measured one, and 1.1 to 2.1 for eight in ten. Such cells' Young's moduli average about 14% under the measured ones, so the speeds are probably a little low.", "longitudinal_and_transverse_speeds_km_per_s": [2.14, 1.14], "at_300_k_w_per_m_k": 0.23, "at_high_temperature_w_per_m_k": 0.23}, "thermodynamics": {"method": "Our harmonic sums over the same r²SCAN+rVV10 modes of our DFT code, at constant volume.", "known_error": "They weren't checked against measurements. They leave out anharmonicity, expansion, the glass transition and the configurational entropy.", "heat_capacity_j_per_g_k": {"100 K": 0.183, "150 K": 0.203, "200 K": 0.212, "250 K": 0.216, "300 K": 0.219, "400 K": 0.222, "500 K": 0.223, "600 K": 0.223}, "vibrational_entropy_at_300_k_j_per_k_and_mole_of_atoms": 49.1, "zero_point_energy_mev_per_atom": 19.0}, "vibrations": {"method": "Our sums over the same harmonic r²SCAN+rVV10 modes and Allen–Feldman diffusivities of our DFT code, with the cells pooled. A participation ratio is 1 where all atoms share a mode's energy equally.", "known_error": "They weren't checked against measurements. In four cells of various glasses, VASP's wavenumbers agreed within about 5 cm⁻¹ (root mean square). So small a cell describes the lowest band poorly, and overstates a localised mode's participation ratio.", "columns": ["per cent of the modes", "their mean diffusivity in mm²/s", "per cent of the conductivity at 300 K", "their mean participation ratio at Γ", "per cent of the infrared intensity at Γ, by the Born charges of cells 1, 4 and 6"], "by_wavenumber_per_cm": {"0 to 20": [4.4, 0.409, 15.4, 0.44, 1.4], "20 to 40": [13.4, 0.246, 28.5, 0.49, 5.1], "40 to 60": [15.3, 0.178, 23.5, 0.47, 7.9], "60 to 80": [14.9, 0.128, 16.4, 0.43, 11.6], "80 to 100": [11.6, 0.089, 8.8, 0.35, 15.0], "100 to 120": [6.8, 0.05, 2.9, 0.21, 10.8], "120 to 140": [5.4, 0.036, 1.6, 0.13, 11.6], "140 to 160": [7.0, 0.025, 1.5, 0.12, 9.0], "160 to 180": [6.9, 0.016, 0.9, 0.1, 6.0], "180 to 200": [4.4, 0.008, 0.3, 0.05, 5.4], "200 to 220": [3.9, 0.006, 0.2, 0.04, 3.2], "220 to 240": [1.8, 0.003, 0.0, 0.04, 2.2], "240 to 260": [1.3, 0.002, 0.0, 0.04, 3.9], "260 to 280": [1.7, 0.004, 0.0, 0.05, 4.7], "280 to 300": [0.9, 0.001, 0.0, 0.04, 1.5], "300 to 320": [0.4, 0.001, 0.0, 0.04, 0.8]}}, "dielectric_response": {"method": "Perturbation theory in r²SCAN+rVV10 by our DFT code, on one shifted k-point, with the ions' part from the harmonic modes at Γ. One soft mode can dominate that part in a cell, so these are medians over cells 1, 4 and 6.", "known_error": "These weren't checked against measurements, and defect levels in a quenched cell's gap can inflate them. In 99 chalcogenide cells the electronic constant was a median 6% above that of a method in VASP, and the static one 9%. In cells 1, 4 and 6, the program warned that the k-points may be too few for this response.", "electronic_dielectric_constant": 16.8, "static_dielectric_constant": 44.1, "mean_born_charges_e": {"Ge": 2.68, "Se": -1.34, "Te": 0.39}}, "run_times": ["r²SCAN+rVV10 relaxation, perturbation theory with a field and Allen–Feldman sums in our DFT code, 3 runs (100 atoms): 3,192 to 3,700 s each on 16 vCPUs (AMD EPYC).", "r²SCAN+rVV10 relaxation, perturbation theory and Allen–Feldman sums in our DFT code, 3 runs (100 atoms): 3,230 to 3,483 s each on 16 vCPUs (AMD EPYC)."]}